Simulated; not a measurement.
{"formula": "Rh7Pt4Ga", "space_group": "P-1", "property": "relaxed structure and formation energy", "method": {"name": "r²SCAN", "program": "dft", "known_error": "On alloys and other crystals with few anions or none in our tests, it missed measured formation enthalpies by 0.05 eV per atom and volumes by 1.5% on average. Its competing phases and elements may have used any of our builds. Put on one zero, their energies agreed within 0.13 meV per atom in nine of ten, but about one magnetic run in fifty ended in another state."}, "notes": ["A learned potential took the relaxation's first steps, and DFT finished it. No distortion of lower symmetry was looked for, except any that an order of spins or orbitals brings, so the crystal may be unstable against one.", "The values with spin–orbit coupling rest on a further run, with no atom moved. All the others leave it out.", "The hull is built from a list of measured and predicted phases of these elements, in the same method. Most of those were relaxed by a learned potential and then loosely by DFT, which in a few left the potential's cell as it was.", "In our tests the cohesive energies of 22 transition metals missed by 0.4 eV per atom on average, and a compound carries its elements' errors in proportion.", "The states at the Fermi level are averaged over about 0.1 eV.", "A label such as Rh1 counts that element's sites, in the structure's order.", "The formation energy is relative to fcc Rh, fcc Pt and α-Ga.", "Our list of phases has no other structure of this formula, so none was compared."], "structure": {"cell": {"a": 4.709, "b": 5.436, "c": 7.212, "alpha": 100.75, "beta": 96.24, "gamma": 106.85}, "sites": [["Rh", "1a", 0, 0, 0], ["Rh", "2i", 0.0024, 0.6678, 0.6706], ["Rh", "2i", 0.4969, 0.4123, 0.1621], ["Rh", "2i", 0.4965, 0.9142, 0.1589], ["Pt", "2i", 0.0039, 0.1725, 0.6769], ["Pt", "2i", 0.5001, 0.7485, 0.5009], ["Ga", "1c", 0, 0.5, 0]], "relaxed_in": "r²SCAN", "before_relaxation": {"source": "a calculated one from the Alexandria database", "space_group": "P-1", "cell": {"a": 4.759, "b": 5.486, "c": 7.28, "alpha": 100.72, "beta": 96.29, "gamma": 106.84}, "sites": [["Rh", "1a", 0, 0, 0], ["Rh", "2i", 0.0022, 0.6681, 0.67], ["Rh", "2i", 0.4966, 0.4128, 0.163], ["Rh", "2i", 0.4967, 0.9144, 0.1597], ["Pt", "2i", 0.0037, 0.1724, 0.6763], ["Pt", "2i", 0.4999, 0.7487, 0.5007], ["Ga", "1c", 0, 0.5, 0]]}}, "values": {"formation_energy_eV_per_atom": -0.143, "energy_above_hull_meV_per_atom": 26, "cohesive_energy_eV_per_atom": 5.45, "band_gap_eV": 0.0, "states_at_fermi_level_per_eV_per_atom": 1.22, "unenhanced_sommerfeld_coefficient_mJ_per_K2_per_mol_of_atoms": 2.88, "density_g_per_cm3": 15.25, "volume_Å3_per_atom": 14.25, "magnetic_order": "none", "formation_energy_with_spin_orbit_eV_per_atom": -0.143, "band_gap_with_spin_orbit_eV": 0.0, "states_at_fermi_level_with_spin_orbit_per_eV_per_atom": 1.22, "dimensions_of_bonding": 3, "is_polar": false, "nearest_neighbours_Å": {"Rh–Rh": 2.63, "Pt–Ga": 2.66, "Rh–Pt": 2.67, "Rh–Ga": 2.69, "Pt–Pt": 2.7}, "neighbours": {"Rh1": "2 Pt at 2.67 Å, 8 Rh (4 at 2.69, 2 at 2.70 and 2 at 2.71 Å) and 2 Ga at 2.72 Å [cuboctahedron]", "Rh2": "1 Ga at 2.70 Å, 6 Pt at 2.70 to 2.80 Å and 5 Rh at 2.71 to 2.77 Å [cuboctahedron]", "Rh3": "7 Rh at 2.65 to 2.73 Å, 3 Pt (1 at 2.71, 1 at 2.73 and 1 at 2.76 Å) and 2 Ga at 2.71 Å [cuboctahedron]", "Rh4": "7 Rh at 2.63 to 2.73 Å, 1 Ga at 2.69 Å and 4 Pt at 2.71 to 2.78 Å [cuboctahedron]", "Pt1": "1 Ga at 2.66 Å, 7 Rh at 2.67 to 2.80 Å and 4 Pt (1 at 2.75, 2 at 2.76 and 1 at 2.86 Å) [cuboctahedron]", "Pt2": "5 Pt at 2.70 to 2.76 Å and 7 Rh at 2.72 to 2.78 Å [cuboctahedron]", "Ga": "2 Pt at 2.66 Å and 10 Rh at 2.69 to 2.72 Å [cuboctahedron]"}, "lowest_mixture_of_other_formulas": [{"formula": "Rh8Pt", "space_group": "I4/mmm", "share_of_atoms": 0.5, "formation_energy_eV_per_atom": -0.012, "structure_is_from": "Alexandria"}, {"formula": "Pt3Ga", "space_group": "P4/mbm", "share_of_atoms": 0.333, "formation_energy_eV_per_atom": -0.48, "structure_is_from": "the Materials Project"}, {"formula": "Rh5Pt", "space_group": "Cmmm", "share_of_atoms": 0.167, "formation_energy_eV_per_atom": -0.017, "structure_is_from": "Alexandria"}], "energy_above_that_mixture_meV_per_atom": 26}, "notes_on_the_results": {"notes": ["No lower state came from starting with parallel or opposed spins. The first, coarse run had moments, which died in the relaxation."]}, "run_times": {"relaxation_and_ground_state": ["The learned potential PET-MAD, first guess at the structure, which DFT may not use (12 atoms): 12 s on 4 vCPUs (AMD EPYC).", "r²SCAN single point (12 atoms, 60 k-points, spin-polarised): 67 s on 4 vCPUs (Intel Xeon).", "r²SCAN single point, 21 runs: from 6 s (12 atoms, 216 k-points, light settings) to 72 s (24 atoms, 120 k-points, spin-polarised, light settings) on 16 vCPUs, summing to 12 min.", "r²SCAN relaxation, 2 runs (12 atoms, 240 k-points, spin-polarised, 5 steps): 74 to 77 s each on 16 vCPUs (Intel Xeon).", "r²SCAN single point with band energies (12 atoms, 315 k-points, bands at 580 k-points): 41 s on 16 vCPUs (Intel Xeon).", "r²SCAN single point with density of states (12 atoms, 120 k-points, 960-point k-mesh for the density of states): 12 s on 16 vCPUs (AMD EPYC).", "r²SCAN+SOC single point with density of states (12 atoms, 120 k-points, 960-point k-mesh for the density of states): 2.0 min on 16 vCPUs (Intel Xeon).", "Together these used 4.7 vCPU-hours."]}}